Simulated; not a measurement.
{"formula": "SbSI", "space_group": "Pnma", "property": "the elastic constants, and the bulk, shear and Young's moduli, in a hybrid", "method": {"name": "small strains in a hybrid, starting from the crystal as relaxed in PBE0", "program": "dft", "run_in": "PBE0", "as_run": ["The DFT code strained the relaxed crystal in PBE0. Its stresses are corrected for a coarse k-mesh by runs of r²SCAN."], "in_general": "The crystal is strained slightly along each independent direction, in the hybrid that relaxed it and its own magnetic order. Each cell's atoms are relaxed on a coarse k-mesh, and r²SCAN's change of stress on a fine one corrects for that, except in a magnetic or correlated insulator, or where a strain nearly closes r²SCAN's gap. The moduli are Hill's means at 0 K. The DFT code relaxes the crystal and each strained cell's atoms, and gives the stresses. Our own scripts combine them and fit the constants."}, "notes": ["The DFT code strained the relaxed crystal in PBE0. Its stresses are corrected for a coarse k-mesh by runs of r²SCAN."], "caution": "Some of these results are doubtful; see the notes after them.", "values": {"bulk_modulus_in_GPa": null, "shear_modulus_in_GPa": null, "Young's_modulus_in_GPa": null}, "structure": {"cell": {"a": 8.97, "b": 4.088, "c": 10.711}, "sites": [["Sb", "4c", 0.1003, 0.25, 0.1245], ["S", "4c", 0.349, 0.25, 0.4656], ["I", "4c", 0.0261, 0.25, 0.6867]], "relaxed_in": "PBE0", "starting_structure": "a measured one from the Crystallography Open Database"}, "notes_on_the_results": {"notes": ["Stiffness: a strain of about 1% moves atoms by up to 0.18 Å, too far for the stresses to be taken as linear in it, so there are no reliable elastic constants. The crystal is very soft along that motion, or unstable.", "A linear fit to the stresses all the same gives, in GPa, C₁₁ = 11.6, C₁₂ = 1.4, C₁₃ = 2.9, C₂₂ = 54.1, C₂₃ = 3.0, C₃₃ = 10.3, C₄₄ = 5.2, C₅₅ = 4.1, C₆₆ = −8.0 (atoms relaxed under strains of about 1%, x along a and y in the plane of a and b). By those the crystal would be mechanically unstable. These numbers may be far off, and don't count as results."]}, "run_times": {"this_calculation": ["r²SCAN relaxation in a fixed cell for the elastic constants, 7 runs (12 atoms, 60 k-points): from 29 s to 57 s (both of those: 8 steps) on 16 vCPUs, summing to 4.9 min.", "PBE0 relaxation in a fixed cell for the elastic constants, 6 runs (12 atoms, 20 k-points): from 4.7 min (5 steps) to 13 min (12 steps) on 16 vCPUs (AMD EPYC), summing to 56 min.", "r²SCAN single point for the elastic constants, 12 runs (12 atoms): from 5 s (20 k-points) to 13 s (60 k-points) on 4 vCPUs (AMD EPYC), summing to 1.8 min.", "Together these used 16 vCPU-hours."]}}